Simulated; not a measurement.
{"formula": "Ba6IrS2I3", "space_group": "C2/m", "property": "electric field gradients and quadrupole couplings", "method": {"name": "r²SCAN+rVV10", "program": "our DFT code", "known_error": "In our tests on 74 crystals, none a known magnet or with a U, 83 quadrupole couplings lay typically 10% from the measured ones, but small ones can be far off, and in four salts with nearly degenerate d orbitals Fe's Mössbauer splittings were mostly 1.6 to 3 times too large."}, "notes": ["The gradients are for atoms at rest. Vzz is the tensor's principal value of largest size. A coupling is the size of eQVzz/h, for the isotope's tabulated quadrupole moment Q (Stone, IAEA, INDC(NDS)-0833, 2021). A site's number counts its element's sites in the structure's order. The gradients are calculated with harder PAW data than usual, which can change the gradients at elements other than Ir by about a tenth.", "Spin–orbit coupling is left out, which can move the gradients at and beside Ir and I. In our tests it moved some heavy elements' by next to nothing, and Bi's in Bi₂Se₃ by over half.", "The gradient at Ir is less sure than the known error says. In our repeats of gradients over 0.3 × 10²¹ V/m² that passed our other checks, our DFT code's and VASP's sizes differed by over a quarter at 17 of 48 sites of Ni and 12 of 44 of Ir, against 4% of all others.", "At Ba1, Ba2, S, I1 and I2, a coarser mesh of k-points may change the gradient by up to a quarter, or by 0.04 × 10²¹ V/m² where it is small.", "The gradients are those of the magnetic state, whose order, uneven filling of the orbitals or slight distortion can give a site a gradient or an asymmetry that the structure's symmetry forbids. Where it makes a site's atoms differ, the largest is given. An NQR line leaves out the hyperfine field of that order, which would split it.", "The remaining notes are on the crystal's structure and ground state.", "r²SCAN+rVV10 can give a metal moments that are too large, or that the real one lacks, and can choose the wrong order."], "caution": "Some of these results are doubtful; see the notes after them.", "structure": {"cell": {"a": 8.037, "b": 13.809, "c": 8.682, "beta": 108.5}, "sites": [["Ba", "4i", 0.2636, 0, 0.7969], ["Ba", "8j", 0.224, 0.1574, 0.1973], ["Ir", "2a", 0, 0, 0], ["S", "4g", 0, 0.3307, 0], ["I", "2d", 0, 0.5, 0.5], ["I", "4h", 0, 0.1713, 0.5]], "relaxed_in": "r²SCAN+rVV10", "starting_structure": "a calculated one from the Alexandria database"}, "values": {"sites": {"Ba1": {"Vzz_1e21_V_per_m2": -2.14, "asymmetry": 0.28, "isotope": "137Ba", "quadrupole_coupling_size_MHz": 12.2, "highest_NQR_line_MHz": 6.18}, "Ba2": {"Vzz_1e21_V_per_m2": 3.79, "asymmetry": 0.29, "isotope": "137Ba", "quadrupole_coupling_size_MHz": 21.6, "highest_NQR_line_MHz": 11.0}, "S": {"Vzz_1e21_V_per_m2": 0.85, "asymmetry": 0.42, "isotope": "33S", "quadrupole_coupling_size_MHz": 1.43, "highest_NQR_line_MHz": 0.735}, "I1": {"Vzz_1e21_V_per_m2": 3.99, "asymmetry": 0.02, "isotope": "127I", "quadrupole_coupling_size_MHz": 66.3, "highest_NQR_line_MHz": 19.9}, "I2": {"Vzz_1e21_V_per_m2": 4.14, "asymmetry": 0.09, "isotope": "127I", "quadrupole_coupling_size_MHz": 68.8, "highest_NQR_line_MHz": 20.6}}}, "ground_state": {"method": "r²SCAN+rVV10", "program": "our DFT code", "energy_above_hull_meV_per_atom": 6, "magnetic_order": "ferromagnetic", "kind_of_order_is_decided_in_this_method": false}, "notes_on_the_results": {"notes": ["By Löwdin's projections, Ir's d orbitals hold 8.26 electrons, and dxy + dx²−y² − (dxz + dyz)/2 − dz² is −0.01, with z along the axis of Vzz. These counts move charge from anions to cations, so they compare only between sites with like neighbours, and to about 0.03 electron. A positive imbalance makes Vzz more positive, but uneven p orbitals, which aren't counted, often outweigh it.", "Where the asymmetry is near 1, Vzz's sign and axis say little.", "The remaining notes are on the crystal's structure and ground state.", "The magnetic order is undecided, since a rougher run with opposed spins, which are slight within the atomic spheres, ended near or below parallel spins and wasn't followed up."]}, "run_times": {"this_property": ["Our DFT code, r²SCAN+rVV10 single point with electric field gradients, 2 runs (12 atoms, spin-polarised, 800 eV cutoff): 5.3 min (192 k-points) and 10 min (448 k-points) on 16 vCPUs (Intel Xeon).", "Our DFT code, r²SCAN+rVV10 single point (12 atoms, 192 k-points, spin-polarised): 2.4 min on 16 vCPUs (Intel Xeon).", "Together these used 4.8 vCPU-hours."]}}